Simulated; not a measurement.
{"formula": "ZnGa2O4", "space_group": "Fd-3m", "property": "relaxed structure and ground state", "method": {"name": "PBE", "program": "dft", "in_general": "The crystal is relaxed with density functional theory in a plane-wave PAW code, using PBE, a GGA functional, with spin. DFT starts from a learned potential's guess (PET-MAD or PET-OMat) where that lies near the starting structure, and from the starting structure too where the guess goes far. A few collinear magnetic orders are tried wherever a moment survives, and the relaxation keeps the starting symmetry unless such an order lowers it. All this is at 0 K, for perfectly ordered crystals, without zero-point energy, spin–orbit coupling, a Hubbard U or long-range dispersion forces."}, "structure": {"origin_choice": 2, "cell": {"a": 8.448}, "sites": [["Zn", "8a", 0.125, 0.125, 0.125], ["Ga", "16d", 0.5, 0.5, 0.5], ["O", "32e", 0.2616, 0.2616, 0.2616]], "relaxed_in": "PBE", "starting_structure": "a calculated one from the Materials Project", "before_relaxation": {"space_group": "Fd-3m", "origin_choice": 2, "cell": {"a": 8.342}, "sites": [["Zn", "8a", 0.125, 0.125, 0.125], ["Ga", "16d", 0.5, 0.5, 0.5], ["O", "32e", 0.2615, 0.2615, 0.2615]]}}, "values": {"volume_Å3_per_atom": 10.77, "density_g_per_cm3": 5.92, "formation_energy_eV_per_atom": -1.753, "band_gap_eV": 2.33, "least_direct_gap_eV": 2.51, "magnetic_order": "none"}, "notes_on_the_results": {"notes": ["Relaxed ZnGa₂O₄: space group Fd-3m, 14 atoms in the primitive cell, 10.77 Å³ per atom, 5.92 g/cm³", "Neighbours: Zn has 4 O at 2.00 Å [ZnO₄ tetrahedron]. Ga has 6 O at 2.02 Å [GaO₆ octahedron, angles 84 to 96°]. O has 1 Zn at 2.00 Å and 3 Ga at 2.02 Å. The shortest Ga–Ga distance is 2.99 Å, Zn–Ga 3.50 Å and Zn–Zn 3.66 Å.", "Formation energy: −1.753 eV per atom, from hcp Zn (space group P6_3/mmc), α-Ga (space group Cmce) and O₂ molecules.", "Magnetism: no moments survive from a start with parallel spins.", "Band gap (PBE): 2.33 eV, indirect, from a point near k = (0.56, 0.56, 0) to Γ. The least direct gap is 2.51 eV, at Γ. Here k is in the reciprocal axes of the conventional cell."]}, "run_times": {"this_calculation": ["PBE single point, 2 runs (14 atoms): 3 s (7×7×7 k-mesh) and 4 s (4×4×4 k-mesh, spin-polarised) on 4 vCPUs.", "PBE relaxation (14 atoms, 4×4×4 k-mesh, 5 steps): 6 s on 4 vCPUs (Intel Xeon).", "PBE single point with band energies, 2 runs (14 atoms, 4×4×4 k-mesh): 2 s (bands at 9 k-points) and 4 s (bands at 33 k-points) on 4 vCPUs.", "Together these used 76 vCPU-seconds."]}}